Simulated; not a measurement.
{"formula": "NaAuC2", "space_group": "P4/mmm", "property": "electric field gradients and quadrupole couplings", "method": {"name": "r²SCAN", "program": "dft", "known_error": "These runs use's own PAW data, which differ from the ground state's."}, "notes": ["The gradients are for atoms at rest. Vzz is the tensor's principal value of largest size. A coupling is the size of eQVzz/h, for the isotope's tabulated quadrupole moment Q (Stone, IAEA, INDC(NDS)-0833, 2021).", "Spin–orbit coupling is left out, which can move the gradients at and beside Au. In our tests it moved some heavy elements' by next to nothing, and Bi's in Bi₂Se₃ by over half.", "The remaining notes are on the crystal's structure and ground state.", "In an intermetallic compound, boride, carbide or silicide of a transition metal, the gap in r²SCAN can be too wide as well as too narrow.", "With spin–orbit coupling a gap in r²SCAN is usually too narrow, so it needn't be nearer the real one than the gap without."], "structure": {"cell": {"a": 3.729, "c": 5.201}, "sites": [["Na", "1a", 0, 0, 0], ["Au", "1d", 0.5, 0.5, 0.5], ["C", "2h", 0.5, 0.5, 0.119]], "relaxed_in": "r²SCAN", "starting_structure": "a calculated one from the Materials Project"}, "values": {"sites": {"Na": {"Vzz_1e21_V_per_m2": 1.77, "asymmetry": 0.0, "isotope": "23Na", "quadrupole_coupling_size_MHz": 4.44, "highest_NQR_line_MHz": 2.22}, "Au": {"Vzz_1e21_V_per_m2": -95.2, "asymmetry": 0.0, "Vzz_axis": "along c (towards a neighbouring C)", "isotope": "197Au", "quadrupole_coupling_size_MHz": 1260, "highest_NQR_line_MHz": 630}, "C": {"Vzz_1e21_V_per_m2": -4.47, "asymmetry": 0.0}}}, "ground_state": {"method": "r²SCAN", "program": "dft", "energy_above_hull_meV_per_atom": 367, "magnetic_order": "none"}, "notes_on_the_results": {"notes": ["By Löwdin's projections in the DFT code, Au's d orbitals hold 9.51 electrons, and dxy + dx²−y² − (dxz + dyz)/2 − dz² is +0.38, with z along the axis of Vzz. These counts move charge from anions to cations, so they compare only between sites with like neighbours, and to about 0.03 electron. A positive imbalance makes Vzz more positive, but uneven p orbitals, which aren't counted, often outweigh it.", "The gradient at Au is less sure than the known error says. Those of linear gold(I) were 11 to 38% too small, and those of square-planar gold(III) up to 1.9 mm/s off, most of all where the measured one is near zero."]}, "run_times": {"this_property": ["r²SCAN single point with electric field gradients (4 atoms, 490 k-points): 9 s on 4 vCPUs (Intel Xeon).", "r²SCAN single point (4 atoms, 490 k-points): 4 s on 4 vCPUs (AMD EPYC).", "Together these used 52 vCPU-seconds."]}}